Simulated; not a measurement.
{"material": "amorphous Ta₀.₉Si₀.₁O₂.₄₅ on Ge", "family": "amorphous insulators on silicon, germanium and other cubic channels", "design": {"channel": "Ge", "host": "Ta", "guest": "Si", "share": 0.1, "nitrogen": 0}, "what": "one cell of amorphous Ta₀.₉Si₀.₁O₂.₄₅", "formula": "Ta26O71Si3", "method": "Quenched from the melt with the learned potential PET-MAD, which also gave the vibrations, and relaxed with its cell in r²SCAN (our DFT code). The gap with vibrations is from one snapshot, so its difference from the gap at rest is noisy. A gap is at Γ. It passes over one filled level for every 20 anions, and up to as many empty ones that are spread over fewer than ten atoms. The optical permittivity is from r²SCAN in VASP.", "check_against_measurements": {"summary": "This method failed its check, against internal photoemission from one group on 12 channels and photoemission from seven groups on silicon. Between channels, a change in the insulator's conduction edge over the channel's valence edge was 0.68 eV off (root mean square), where 0.5 was allowed and predicting no change gives 0.70. A change of insulator was 0.69 eV off for electrons, against 0.64, and 0.87 for holes, against 0.92. Without silica, both were about twice as far off as predicting no change. Against internal photoemission, the conduction edges of insulators other than silica lay 0.5 eV too low on silicon, on average, and 0.5 eV too high on germanium. Barriers for holes were 0.7 eV too high on average, and Al₂O₃'s and HfO₂'s on silicon 0.9 to 2.3 eV too high. Nine of the alloy channels weren't compared, SiGe among them. The channel's gap, which the barrier for electrons subtracts, is unchecked, as are the density, the permittivity and the bonds.", "properties": {}}, "caveats": ["By our own rule, a cell is partly crystallised if its cations' strongest Bragg peak is over half a perfect crystal's. Glassy ones have 0.15 to 0.4 of it, and some lie between.", "The hybrid's gaps of these glasses can miss those of real films by about 2 eV either way. Silica's is 9.9 eV against a measured 8.9 (Afanas'ev and Stesmans, 2000)."], "quench_ps": 13.8, "partly_crystallised": false, "density_g_cm3": 6.714, "optical_permittivity_zz": 3.732, "gap_ev": {"r2scan": 3.941, "hse06": 5.012, "dielectric_dependent_pbe0": 5.946, "dielectric_dependent_pbe0_with_vibrations": 5.74}, "cations": {"Si": {"anions_around": 4.333, "median_bond_angstrom": 1.638}, "Ta": {"anions_around": 5.769, "median_bond_angstrom": 1.954}}, "largest_force_left_ev_angstrom": 0.021, "structure_from_learned_potential": {"lattice_angstrom": [[11.56, 0.0, 0.0], [0.0, 11.56, 0.0], [0.0, 0.0, 11.56]], "sites_fractional": [["Si", 0.1884, 0.6499, 0.3588], ["Ta", 0.2751, 0.9122, 0.6461], ["Si", 0.785, 0.3431, 0.0567], ["Ta", 0.6843, 0.6168, 0.6106], ["Ta", 0.1795, 0.5475, 0.9405], ["O", 0.28, 0.6069, 0.4608], ["O", 0.2435, 0.4115, 0.8685], ["Ta", 0.5966, 0.1232, 0.1], ["O", 0.0847, 0.4576, 0.0601], ["O", 0.2104, 0.0572, 0.6247], ["O", 0.0523, 0.219, 0.9202], ["O", 0.3013, 0.855, 0.4853], ["O", 0.3421, 0.5758, 0.9913], ["Ta", 0.36, 0.2989, 0.8142], ["O", 0.1287, 0.5492, 0.2823], ["O", 0.7927, 0.737, 0.0017], ["O", 0.5737, 0.592, 0.0073], ["O", 0.008, 0.1581, 0.709], ["O", 0.4121, 0.7717, 0.6415], ["O", 0.76, 0.1638, 0.7507], ["O", 0.0518, 0.3653, 0.6066], ["O", 0.8843, 0.3372, 0.4309], ["Ta", 0.8279, 0.9997, 0.293], ["O", 0.6462, 0.7739, 0.6535], ["Ta", 0.0373, 0.7067, 0.7503], ["O", 0.8846, 0.3575, 0.7866], ["Ta", 0.1826, 0.8508, 0.0263], ["Ta", 0.5433, 0.8704, 0.7371], ["O", 0.9966, 0.578, 0.8913], ["O", 0.1798, 0.016, 0.3498], ["O", 0.3861, 0.9456, 0.7573], ["O", 0.0891, 0.7325, 0.4117], ["O", 0.9626, 0.8012, 0.8509], ["O", 0.5009, 0.2373, 0.745], ["O", 0.4333, 0.952, 0.303], ["Ta", 0.1154, 0.1668, 0.2973], ["Ta", 0.1334, 0.217, 0.6191], ["O", 0.8879, 0.0227, 0.9007], ["O", 0.8893, 0.5819, 0.1861], ["O", 0.3035, 0.1633, 0.8684], ["Ta", 0.0143, 0.4643, 0.2008], ["O", 0.583, 0.1376, 0.9415], ["O", 0.2724, 0.2368, 0.2828], ["O", 0.7963, 0.4703, 0.9887], ["O", 0.6457, 0.3186, 0.3567], ["Ta", 0.1762, 0.1472, 0.9862], ["Ta", 0.6093, 0.1146, 0.7732], ["Ta", 0.7434, 0.6214, 0.1193], ["O", 0.9475, 0.571, 0.6849], ["O", 0.5301, 0.585, 0.5593], ["Ta", 0.9295, 0.7359, 0.4609], ["O", 0.7309, 0.5866, 0.7707], ["O", 0.1116, 0.199, 0.463], ["Ta", 0.8632, 0.5065, 0.8302], ["O", 0.2721, 0.2907, 0.6712], ["O", 0.1283, 0.1159, 0.1368], ["O", 0.2516, 0.9132, 0.1531], ["O", 0.5017, 0.7519, 0.3829], ["O", 0.4634, 0.1821, 0.1677], ["Ta", 0.4162, 0.6914, 0.5021], ["Ta", 0.7784, 0.2584, 0.3264], ["O", 0.6833, 0.7329, 0.215], ["O", 0.4144, 0.4005, 0.1718], ["O", 0.4703, 0.7672, 0.1322], ["O", 0.9561, 0.5633, 0.4448], ["O", 0.1571, 0.8231, 0.7037], ["Ta", 0.9037, 0.1753, 0.8394], ["O", 0.1787, 0.6292, 0.7976], ["Ta", 0.5634, 0.8506, 0.2512], ["O", 0.1524, 0.6874, 0.0323], ["O", 0.8323, 0.2417, 0.9764], ["O", 0.0555, 0.323, 0.2647], ["O", 0.3188, 0.8091, 0.9438], ["O", 0.7331, 0.143, 0.1938], ["O", 0.7631, 0.4695, 0.5842], ["O", 0.6454, 0.3143, 0.0696], ["O", 0.5774, 0.9671, 0.1238], ["O", 0.469, 0.3786, 0.9264], ["O", 0.2673, 0.7368, 0.284], ["Ta", 0.4411, 0.7082, 0.9865], ["Ta", 0.9213, 0.444, 0.5458], ["Si", 0.3525, 0.2712, 0.1759], ["O", 0.6521, 0.4994, 0.1759], ["O", 0.9626, 0.778, 0.6082], ["O", 0.6346, 0.956, 0.8409], ["O", 0.8523, 0.3537, 0.1804], ["O", 0.8201, 0.9444, 0.1314], ["O", 0.5238, 0.757, 0.8573], ["O", 0.1645, 0.99, 0.9361], ["Ta", 0.2846, 0.9007, 0.3186], ["Ta", 0.5303, 0.4407, 0.0635], ["O", 0.8976, 0.8692, 0.3706], ["Ta", 0.8796, 0.8793, 0.9929], ["O", 0.6769, 0.9316, 0.3286], ["O", 0.2792, 0.261, 0.0584], ["O", 0.7719, 0.6836, 0.4902], ["O", 0.0169, 0.8631, 0.0673], ["O", 0.5667, 0.0185, 0.6486], ["O", 0.7798, 0.114, 0.4057], ["O", 0.9614, 0.0993, 0.283]]}, "structure_after_r2scan": {"lattice_angstrom": [[11.172, -0.051, -0.346], [-0.051, 11.331, -0.124], [-0.346, -0.124, 11.588]], "sites_fractional": [["Si", 0.1628, 0.6304, 0.4097], ["Ta", 0.2866, 0.9154, 0.6623], ["Si", 0.7846, 0.3428, 0.0366], ["Ta", 0.6853, 0.6002, 0.5958], ["Ta", 0.1737, 0.5553, 0.9217], ["O", 0.2523, 0.5992, 0.5249], ["O", 0.2311, 0.411, 0.8714], ["Ta", 0.6057, 0.0533, 0.1076], ["O", 0.0981, 0.4908, 0.0648], ["O", 0.2238, 0.0642, 0.6242], ["O", 0.0544, 0.2326, 0.9349], ["O", 0.307, 0.8565, 0.5035], ["O", 0.3239, 0.6178, 0.9852], ["Ta", 0.3638, 0.3111, 0.8152], ["O", 0.1292, 0.5315, 0.3074], ["O", 0.7755, 0.7372, 0.0085], ["O", 0.5763, 0.6052, 0.0362], ["O", 0.0219, 0.1657, 0.7027], ["O", 0.4178, 0.7642, 0.6577], ["O", 0.7559, 0.1652, 0.7425], ["O", 0.0398, 0.366, 0.5911], ["O", 0.9034, 0.4041, 0.3791], ["Ta", 0.8271, 0.0256, 0.2755], ["O", 0.6603, 0.7574, 0.658], ["Ta", 0.0326, 0.722, 0.7589], ["O", 0.8925, 0.3603, 0.7825], ["Ta", 0.1501, 0.8796, 0.0262], ["Ta", 0.5595, 0.8475, 0.7515], ["O", 0.99, 0.5843, 0.8878], ["O", 0.1685, 0.0022, 0.359], ["O", 0.4046, 0.946, 0.7792], ["O", 0.0961, 0.7643, 0.3921], ["O", 0.9092, 0.7986, 0.8326], ["O", 0.5078, 0.2354, 0.7613], ["O", 0.3988, 0.9213, 0.2893], ["Ta", 0.1368, 0.1525, 0.2846], ["Ta", 0.14, 0.2164, 0.6048], ["O", 0.9004, 0.0295, 0.8792], ["O", 0.903, 0.5878, 0.1898], ["O", 0.3076, 0.174, 0.87], ["Ta", 0.0221, 0.4576, 0.1969], ["O", 0.5908, 0.0989, 0.9537], ["O", 0.302, 0.21, 0.2915], ["O", 0.7963, 0.4741, 0.9778], ["O", 0.6442, 0.3287, 0.3657], ["Ta", 0.187, 0.1523, 0.9856], ["Ta", 0.6132, 0.1077, 0.7871], ["Ta", 0.7457, 0.6308, 0.1324], ["O", 0.9217, 0.5901, 0.6805], ["O", 0.5243, 0.5741, 0.5459], ["Ta", 0.9326, 0.7622, 0.4594], ["O", 0.6993, 0.5528, 0.753], ["O", 0.1138, 0.2029, 0.4448], ["Ta", 0.8517, 0.5064, 0.8233], ["O", 0.2749, 0.3054, 0.6649], ["O", 0.1703, 0.067, 0.1271], ["O", 0.1799, 0.8237, 0.1807], ["O", 0.5206, 0.7653, 0.4191], ["O", 0.4795, 0.1472, 0.1618], ["Ta", 0.3986, 0.6901, 0.5087], ["Ta", 0.7778, 0.2895, 0.3113], ["O", 0.6955, 0.7381, 0.2399], ["O", 0.4423, 0.3815, 0.1914], ["O", 0.4557, 0.7147, 0.1837], ["O", 0.0232, 0.6013, 0.477], ["O", 0.1628, 0.8327, 0.7195], ["Ta", 0.9141, 0.1806, 0.8291], ["O", 0.16, 0.6043, 0.7655], ["Ta", 0.547, 0.8306, 0.2736], ["O", 0.1259, 0.7465, 0.9282], ["O", 0.8271, 0.2374, 0.9591], ["O", 0.0796, 0.3011, 0.2251], ["O", 0.3241, 0.8572, 0.01], ["O", 0.7278, 0.1631, 0.1921], ["O", 0.7683, 0.4514, 0.5641], ["O", 0.6419, 0.3216, 0.0454], ["O", 0.5426, 0.8949, 0.0955], ["O", 0.4575, 0.4039, 0.9298], ["O", 0.2933, 0.6917, 0.3544], ["Ta", 0.4401, 0.7438, 0.0205], ["Ta", 0.9312, 0.4706, 0.5324], ["Si", 0.3814, 0.2489, 0.187], ["O", 0.6737, 0.49, 0.1891], ["O", 0.9679, 0.8056, 0.6068], ["O", 0.6844, 0.9297, 0.8502], ["O", 0.8622, 0.3544, 0.1599], ["O", 0.7745, 0.9756, 0.0982], ["O", 0.5209, 0.7603, 0.8803], ["O", 0.1595, 0.0007, 0.9139], ["Ta", 0.2495, 0.8655, 0.3271], ["Ta", 0.5377, 0.4457, 0.078], ["O", 0.8761, 0.892, 0.3707], ["Ta", 0.835, 0.8868, 0.9577], ["O", 0.6479, 0.9732, 0.2811], ["O", 0.2887, 0.2599, 0.0751], ["O", 0.7949, 0.6643, 0.4807], ["O", 0.981, 0.8876, 0.047], ["O", 0.575, 0.9997, 0.6671], ["O", 0.8209, 0.1469, 0.392], ["O", 0.9755, 0.0811, 0.2394]]}, "run_times": ["r²SCAN and HSE06 on the channel's crystal in our DFT code (8 atoms): 44 s on 16 vCPUs (Intel Xeon).", "melt, quench and vibrations of the glass with PET-MAD, 6 runs (100 atoms): 1,555 to 1,980 s each on 4 vCPUs (AMD EPYC).", "r²SCAN relaxation of the glass in our DFT code, 6 runs (100 atoms): 198 to 371 s each on 16 vCPUs (AMD EPYC, Intel Xeon).", "levels of the glass in our DFT code, once with HSE06 and twice with dielectric-dependent PBE0, 6 runs (100 atoms): 230 to 503 s each on 16 vCPUs (AMD EPYC, Intel Xeon).", "melt and quench of the insulator on the channel with PET-MAD, 10 runs (228 atoms): 847 to 4,644 s each on 16 vCPUs (AMD EPYC, Intel Xeon).", "r²SCAN relaxation of the stack in our DFT code, 10 runs (228 atoms): 261 to 422 s each on 16 vCPUs (AMD EPYC, Intel Xeon)."]}